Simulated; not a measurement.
{"formula": "CuGa2AsS2", "space_group": "I-4m2", "property": "point defect", "of": {"defect": "N on S's site"}, "method": {"name": "DD-RSH-CAM supercell at one k-point, with the atoms held where r²SCAN left them after a search in PBEsol, and corrected for its size", "program": "VASP 6.6.1, with our DFT code for the band gap and the permittivities, and pydefect 0.10.1 for the correction", "known_error": "Four deep acceptors' levels were 0.4 to 1.2 eV deeper than measured."}, "notes": ["Those differ slightly, which adds to the error of any difference between the runs, and can by itself fail a check.", "Only the nearest neighbours are listed, so longer bonds may be left out.", "The remaining notes are on the crystal's structure and ground state.", "r²SCAN puts Cu's and Ag's filled d levels too high, so such a compound's gap is typically 0.6 to 1.1 eV too narrow, and can close."], "caution": "Some of these results are doubtful; see the notes after them.", "values": {"host_band_gap_eV": 1.49, "stable_charges": [0, -1], "further_charges_may_be_stable": true, "transition_levels": [{"charges": "0/-1", "above_valence_band_eV": 1.12, "below_conduction_band_eV": 0.37}]}, "structure": {"cell": {"a": 3.841, "c": 16.24}, "sites": [["Cu", "2a", 0, 0, 0], ["Ga", "4e", 0, 0, 0.3393], ["As", "2c", 0, 0.5, 0.25], ["S", "4f", 0, 0.5, 0.5782]], "relaxed_in": "r²SCAN", "starting_structure": "a calculated one, made by putting other elements into a structure from the Materials Project or the Crystallography Open Database and relaxing it with the learned potential PET-OMat"}, "ground_state": {"method": "r²SCAN", "program": "our DFT code", "energy_above_hull_meV_per_atom": 39, "magnetic_order": "none"}, "notes_on_the_results": {"notes": ["Charges from +1 to −1 were calculated, in a supercell of 54 atoms whose images lie 11.5 Å apart. There, at one mean-value k-point, away from Γ, VASP relaxed seven defect structures with PBEsol, and then, with r²SCAN, the best at each charge that the defect held. A relaxation stops, often at its first step in the second functional, once it is predicted to gain under 4 meV more in the first or 8 meV in the second, and that gain is counted. One that runs out of steps may have up to 50 meV left. The size correction (after Kumagai and Oba) uses a static permittivity of 9.9 to 11.4 by axis, from our DFT code's perturbation theory with r²SCAN. That functional gives this crystal a direct gap of only 0.40 eV, so the permittivity is a rough one, from a coarse k-mesh that avoids the points of high symmetry.", "VASP then ran DD-RSH-CAM on three of the defect's structures and on the perfect cell, with the atoms held. Those are the states that were stable in r²SCAN or might become so, and the hybrid hasn't tested any other charge. The valence-band top is the perfect cell's highest level, moved by r²SCAN's step from its k-point to the true top, and the gap of 1.5 eV is DD-RSH-CAM's by our DFT code. DD-RSH-CAM's share of exact exchange falls from 100% at short range to 11% at long range, which is the inverse of the crystal's electronic permittivity, and is half way between at 0.4 Å. In our tests DD-RSH-CAM gives Cu₂O its measured gap, but makes those of CuCl, CuBr and CuI 0.5 to 0.8 eV too wide.", "As the Fermi level rises through the gap, the defect's charge goes from 0 to −1. (0/−1) lies 1.12 eV above the valence-band top and 0.37 eV below the conduction-band bottom. No positive state was found to be stable in the gap (but no starting structure put a second hole into the first one's distortion).", "Counting from the valence-band top, the study from r²SCAN's energies, in HSE06's gap of 1.2 eV, has (0/−1) at 0.57 eV. That puts (0/−1) 0.60 eV below HSE06's conduction-band bottom. That study's energy at a charge of 0 isn't plain r²SCAN's, whose self-interaction tends to spread a carrier. The trapped hole's energy is taken from its orbital, as calculated in the same structure without that carrier.", "At a charge of −1, it has 2 Ga at 1.94 Å and 2 Cu at 1.99 Å, where S had 2 Cu at 2.30 Å and 2 Ga at 2.34 Å. At a charge of 0, with one unpaired electron and 81% of the atoms' spin on one Cu, it has 2 Ga at 1.96 Å and 2 Cu at 1.97 Å, where S had 2 Cu at 2.30 Å and 2 Ga at 2.34 Å.", "At a charge of 0, DD-RSH-CAM leaves a force of 1.1 eV/Å, net of any in the perfect cell, on an atom, so that state might gain up to some tenths of an eV by relaxing. With self-interaction taken out, the study in r²SCAN traps a hole 0.57 eV from the valence-band top, at a charge of 0. Methods can differ by half an eV or more on such a carrier, even on one structure."]}, "run_times": {"this_property": ["Our DFT code, r²SCAN DFPT permittivity and Born charges with their ground state (6 atoms, 400 k-points, further k-points of its own for the field's response): 25 s on 16 vCPUs (AMD EPYC).", "Our DFT code, RPA@r²SCAN dielectric matrix at one q-point with its ground state (6 atoms, 9 k-points, 1,075 empty bands, 150 eV screening cutoff): 17 s on 16 vCPUs (AMD EPYC).", "Our DFT code, DD-RSH-CAM single point (6 atoms, 147 k-points): 34 s on 16 vCPUs (AMD EPYC).", "Our DFT code, r²SCAN single point (6 atoms, 72 k-points): 6 s on 4 vCPUs (AMD EPYC).", "Our DFT code, HSE06 single point (6 atoms, 147 k-points): 26 s on 16 vCPUs (AMD EPYC).", "Our DFT code, r²SCAN single point with band energies (6 atoms, 144 k-points, bands at 4 k-points): 7 s on 4 vCPUs (AMD EPYC).", "Our DFT code, r²SCAN DFPT permittivity and Born charges with their ground state (6 atoms, 64 k-points): 2.8 min on 4 vCPUs (AMD EPYC).", "Our DFT code, r²SCAN DFPT Γ-point phonons with their ground state (6 atoms, 64 k-points): 12 min on 4 vCPUs (AMD EPYC).", "pydefect, finite-size charge corrections, 12 runs: 2 to 3 s each on 4 vCPUs (AMD EPYC), summing to 27 s.", "Its runs, timed or not, include those on the perfect crystal, and the semilocal search for the defect's structures."]}}